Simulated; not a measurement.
{"formula": "Er2O2(CN2)", "space_group": "P-3m1", "property": "lattice thermal conductivity", "of": {"temperature_K": 300}, "method": {"name": "the phonons' Boltzmann equation with three-phonon, four-phonon and isotope scattering, and wave-like tunnelling between branches, on forces from r²SCAN", "program": "Our DFT code, phono3py 4.13 and FourPhonon 1.3, with our own scripts for the force constants", "known_error": "In our test of r²SCAN near 300 K on 44 crystals that are bonded in three dimensions, it lay typically 13% above single crystals' measured values and 50% above polycrystals', and one in ten was off by a factor of 2."}, "notes": ["The crystal is taken as perfectly ordered, and any mixing of its elements on one kind of site, as in a solid solution, would usually lower the conductivity, and greatly if their masses differ widely.", "The conductivity is a mean over directions, for the perfect lattice as it is at 0 K, whether or not that survives to this temperature.", "The force constants were fitted to the forces in 114 randomly displaced supercells, with Born charges found by perturbation theory in our DFT code with r²SCAN.", "The strongest bonds set the cubic forces' share, which says little of a loosely held atom.", "The carriers' medians are weighted by the heat that each mode carries, and that of the free path needn't be the product of the other two. These medians follow whichever modes still carry the heat, so more scattering can raise them.", "Branches are counted from the lowest at each wavevector.", "The phonons' mesh has 1,575 wavevectors, and a listed mode's share of the heat is that of all its equivalent wavevectors together. The modes nearest Γ also stand for the longer waves that the mesh misses, so their shares, and those of the lowest frequencies, depend on the mesh.", "Tunnelling between branches is in the conductivity, and is left out of the shares of the heat and of the medians.", "The 4f levels of Er, which scatter phonons and hold heat in a real crystal, are left out.", "Wavevectors q are in the reciprocal axes of the conventional cell.", "Our tests of these vibrations against measurement had no crystal with a partly filled 4f shell in the core.", "The remaining notes are on the crystal's structure and ground state.", "Er is calculated as trivalent, with its 4f electrons held in the core, so their moment and levels are left out. Its PAW file is pslibrary's, regenerated with an added f projector that was set by agreement with VASP.", "The gap in r²SCAN is usually too narrow, but the 4f levels that are left out, above all Pr's and Tb's, can really lie inside a wide gap, and make the real one narrower still."], "values": {"conductivity_W_per_m_K": 8.6, "conductivity_by_axis_W_per_m_K": {"a": 10, "b": 10, "c": 5.3}, "isotopically_pure_conductivity_W_per_m_K": 8.7, "conductivity_in_100_nm_grains_W_per_m_K": 6.2, "conductivity_by_axis_within_one_100_nm_grain_W_per_m_K": {"a": 7.5, "b": 7.5, "c": 3.8}, "frequency_below_which_heat_is_carried_in_100_nm_grains_cm-1": {"50%": 91, "90%": 186}, "percent_of_heat_by_the_lowest_three_branches_in_100_nm_grains": 68, "lattice_thermal_diffusivity_mm2_per_s": 3.9, "isochoric_heat_capacity_MJ_per_m3_K": 2.23, "heat_carriers": {"median_free_path_nm": 28, "median_speed_km_per_s": 2.6, "median_lifetime_ps": 10, "percent_of_heat_capacity_that_carries_half_the_heat": 2.9}, "frequency_below_which_heat_is_carried_cm-1": {"50%": 75, "90%": 168}, "percent_of_heat_by_frequency_cm-1": {"0 to 25": 9, "25 to 50": 20, "50 to 75": 21, "75 to 100": 17, "100 to 125": 13, "125 to 150": 7, "150 to 175": 5, "175 to 200": 3, "200 to 225": 1, "225 to 250": 1, "over 250": 5}, "percent_of_heat_by_branch": {"1": 26, "2": 25, "3": 25, "4": 7, "5": 8, "6": 4, "7 to 21": 6}, "modes_that_carry_the_most_heat": [{"branch": 1, "at": "q = (1/15, 0, 0)", "equivalent_wavevectors": 6, "frequency_cm-1": 10, "speed_km_per_s": 2.1, "lifetime_ps": 220, "percent_of_heat": 3.9}, {"branch": 3, "at": "q = (1/15, 0, 0)", "equivalent_wavevectors": 6, "frequency_cm-1": 38, "speed_km_per_s": 5.3, "lifetime_ps": 35, "percent_of_heat": 3.7}, {"branch": 3, "at": "q = (1/15, 0, 1/7)", "equivalent_wavevectors": 6, "frequency_cm-1": 44, "speed_km_per_s": 4.6, "lifetime_ps": 24, "percent_of_heat": 1.6}, {"branch": 3, "at": "q = (0, 0, 1/7)", "equivalent_wavevectors": 2, "frequency_cm-1": 36, "speed_km_per_s": 6.0, "lifetime_ps": 40, "percent_of_heat": 1.6}, {"branch": 2, "at": "q = (1/15, 1/15, 1/7)", "equivalent_wavevectors": 12, "frequency_cm-1": 36, "speed_km_per_s": 3.3, "lifetime_ps": 26, "percent_of_heat": 1.5}, {"branch": 3, "at": "q = (1/15, 1/15, 1/7)", "equivalent_wavevectors": 12, "frequency_cm-1": 66, "speed_km_per_s": 4.6, "lifetime_ps": 13, "percent_of_heat": 1.4}, {"branch": 3, "at": "q = (0, 1/15, 1/7)", "equivalent_wavevectors": 6, "frequency_cm-1": 44, "speed_km_per_s": 4.5, "lifetime_ps": 22, "percent_of_heat": 1.4}, {"branch": 1, "at": "q = (1/15, 1/15, 0)", "equivalent_wavevectors": 6, "frequency_cm-1": 23, "speed_km_per_s": 2.8, "lifetime_ps": 62, "percent_of_heat": 1.3}], "heat_capacity_weighted_anharmonic_linewidth_percent_of_frequency": 1.8, "cubic_forces_at_classical_thermal_displacements_percent_of_harmonic": 15, "four_phonon_percent_of_heat_carrying_phonons_scattering": 12, "tunnelling_percent_of_conductivity": 3}, "structure": {"cell": {"a": 3.656, "c": 8.11}, "sites": [["Er", "2d", "1/3", "2/3", 0.3237], ["C", "1a", 0, 0, 0], ["O", "2d", "1/3", "2/3", 0.6025], ["N", "2c", 0, 0, 0.1512]], "relaxed_in": "r²SCAN", "starting_structure": "a calculated one from the Materials Project"}, "ground_state": {"method": "r²SCAN", "program": "our DFT code", "energy_above_hull_meV_per_atom": 0, "magnetic_order_without_4f_moments": "none"}, "notes_on_the_results": {"notes": ["The conductivity would be 22% higher without four-phonon scattering, and 2% lower in the relaxation-time approximation.", "Our own correction for the longest sound waves, which phono3py's mesh samples poorly, gives 7% of the conductivity.", "The grains' walls are taken to scatter every phonon. The conductivity in grains includes 0.22 W/(m K) of tunnelling, which was calculated again with the walls' scattering added to the modes' widths. The values by axis within one grain include tunnelling.", "By the fitted force constants, the lowest optical mode at Γ is 97 cm⁻¹, moving the atoms mostly perpendicular to c, with 91% of its kinetic energy on Er; and the lowest mode of the waves that double the cell, at A, is 18 cm⁻¹, moving the atoms mostly perpendicular to c, with 84% of its kinetic energy on Er. Under 40 cm⁻¹ the fit can be off by tens of cm⁻¹, and can hide a weak instability. A mode can be low because its atoms are heavy, so these shares needn't show which atom is held most loosely.", "A separate calculation of its harmonic spectrum, by frozen waves, found no imaginary mode at its own wavevectors.", "The remaining notes are on the crystal's structure and ground state.", "An estimate puts this formula's other structure higher. It rests on a stored DFT result in VASP's r²SCAN, shifted by a fit to the scale of our DFT code's r²SCAN. Only the shift depends on a structure that a learned potential relaxed."]}, "run_times": {"this_property": ["Drawing of randomly displaced supercells: 1 s on 4 vCPUs (AMD EPYC).", "Our DFT code, r²SCAN single point, 118 runs: from 7 s (21 atoms, 2×2×2 k-mesh) to 25 s (35 atoms, 16 k-points) on 4 vCPUs (AMD EPYC), summing to 25 min.", "Our DFT code, r²SCAN DFPT permittivity and Born charges with their ground state (7 atoms, 144 k-points, 192-point k-mesh for the field's response in a reduced basis, 896-point k-mesh for the sum of the electric susceptibility): 1.9 min on 4 vCPUs (AMD EPYC).", "phono3py and FourPhonon, phonon Boltzmann transport with three-phonon scattering and randomly sampled four-phonon processes, after a fit of force constants to given forces (7 atoms, 1,575 three-phonon q-points): 12 min on 16 vCPUs (AMD EPYC).", "Together these used 5.0 vCPU-hours."]}}